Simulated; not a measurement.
{"material": "amorphous Y₂O₃", "defect": "Sc in place of Y", "method": "These results are calculated by density functional theory, in the hybrid HSE06 unless a key names another functional. The film is modelled by 6 periodic cells, with no surface, which were chosen from 12 for a low energy and a wide gap. First the learned potential PET-MAD-S 1.6 quenched them from the melt at about 600 K/ps, with springs to keep hot anions from pairing. r²SCAN then aged each by keeping whichever of over 100 local disturbances lowered it, and r²SCAN+rVV10 relaxed it to zero stress. Plain r²SCAN then relaxed its atoms once more. Each site is a random Y atom of a cell. The film only relaxes about the defect, and isn't melted or annealed with it, so an impurity that was there during growth may be bonded otherwise. Our plane-wave PAW DFT code relaxed each charge at fixed volume and spin, first in r²SCAN (500 eV) from distorted starts and from the neighbouring charges' structures, and then in HSE06 (450 eV) from the best of those, at the k-point (¼, ¼, ¼), with Γ too for the band edges. Spin–orbit coupling and zero-point motion are left out. Charged cells have Kumagai and Oba's correction, and vertical levels that of Gake et al., both in our own code, with the film's dielectric constants from perturbation theory in r²SCAN, at Γ in one to three of its cells.", "known_error": "In our tests, mostly on vacancies, H and main-group guests in oxides and nitrides, a site's thermodynamic level in HSE06 moved by 0.05 eV in VASP at the same structures (root mean square), by 0.2 in a cell four times as large, and by 0.2 with 60% more starts, which moved a mean of six sites by 0.1. Most hardly moved, and a few by 1 eV or more. Those starts moved HSE06's vertical levels by 0.4 eV, and formation energies in both HSE06 and r²SCAN by 0.2, apart from two sites in Si₃N₄. Where we compared them, HSE06's gaps of such cells lay from about 1.5 eV under measured ones (SiO₂ and AlN) to about 1 over (Nb₂O₅), so whether a level near an edge is in a real film's gap isn't settled.", "check_against_measurements": "In HSE06, eleven vertical levels in amorphous oxides were 0.9 eV from measured absorption, photoemission and detrapping energies (root mean square), which misses our bar of 0.6, though an absorption also has the attraction that these leave out. The error in a change was 1.2 eV, against 2.1 for predicting none. HSE06's thermodynamic levels in two silicate glasses failed against redox potentials in melts: under 80% of pairs were in order, and changes were worse than predicting none. A melt compensates each charge and these cells don't, and the errors follow the defect's charge, by about 1 eV for each unit.", "definitions": "A level is the Fermi level at which two relaxed charges are equal in energy, whatever barrier lies between them. A vertical level keeps the atoms of its first charge, and has no attraction between electron and hole. Each method's edges are its own highest filled and lowest empty levels of the same cell with nothing added. They can be tail states, and they and the film's own traps can lie on the miscoordinated atoms that a fast quench leaves. U is the level at which a charge gains an electron less that at which it loses one. It is given only at sites where every carrier is on or beside the defect, and the spin on the Sc changes in both steps with no bond between anions made or broken, so its mean needn't be the difference of the mean levels. A carrier counts as spread if under about half of it lies in a sphere of 15 atoms' volume. So small a cell can't hold a shallow, hydrogen-like state. A state with no unpaired electron is spin-restricted. Each method has its own state of each charge, which is the lowest that it found, except that one with a spread carrier has to be 0.7 eV lower to count, and one with a carrier trapped elsewhere 0.5 eV. Charges that weren't tried can be lower, as the film itself can trap further carriers. A bond is any contact within 0.45 Å of the covalent radii's sum that no third atom bridges at over 80°. Formation energies have the Fermi level at the method's own valence edge, and exchange atoms with hcp Sc and hcp Y. They leave out what the glass itself gained, where undoing the defect shows a gain. If the Sc held all the change, its formal valence would be the charge plus 3. An atom's spin or share is that in its Voronoi cell.", "charges_tried": ["+1", "0", "−1"], "site": "5 of 6", "place_angstrom": [4.86, 2.85, 7.46], "bonds_of_the_Y_that_was_there_in_r2scan": "O at 2.12, O at 2.21, O at 2.31, O at 2.37, O at 2.44, O at 2.58 Å", "the_host_cells_atoms_by_number_of_bonds_in_r2scan": {"O": {"3": 5, "4": 52, "5": 5, "6": 1}, "Y": {"5": 7, "6": 26, "7": 9}}, "structure_before_relaxing_made_from_the_r2scan_host": {"lattice_angstrom": [[11.606, -0.071, -0.115], [-0.07, 11.748, 0.019], [-0.113, 0.019, 11.492]], "positions_angstrom": {"O1": [10.02, 11.46, 0.29], "O2": [5.83, 6.68, 4.53], "O3": [5.12, 6.99, 0.14], "O4": [5.86, 2.16, 5.34], "O5": [7.75, 8.79, 0.05], "O6": [5.95, 8.96, 6.65], "O7": [10.16, 11.5, 8.87], "O8": [7.33, 9.49, 8.81], "O9": [3.07, 3.75, 8.38], "O10": [5.1, 6.6, 9.06], "O11": [9.35, 2.87, 2.49], "O12": [8.07, 8.99, 4.51], "O13": [7.64, 5.45, 11.16], "O14": [9.3, 3.18, 8.11], "O15": [1.24, 4.76, 2.59], "O16": [7.51, 0.63, 9.1], "O17": [7.93, 6.79, 2.24], "O18": [1.16, 11.25, 11.47], "O19": [6.03, 9.17, 2.44], "O20": [0.23, 3.73, 6.17], "O21": [3.71, 4.1, 11.32], "O22": [0.75, 6.33, 7.71], "O23": [4.55, 1.02, 8.85], "O24": [3.56, 6.6, 2.32], "O25": [1.36, 7.39, 4.32], "O26": [1.28, 2.33, 0.4], "O27": [5.48, 4.69, 6.63], "O28": [10.47, 6.17, 4.54], "O29": [8.05, 6.95, 6.63], "O30": [3.5, 7.1, 6.79], "O31": [1.9, 6.81, 10.3], "O32": [2.93, 2.12, 5.91], "O33": [4.46, 9.83, 8.83], "O34": [0.55, 2.98, 9.22], "O35": [1.55, 0.53, 8.9], "O36": [5.76, 4.65, 2.21], "O37": [11.71, 2.28, 3.41], "O38": [7.71, 11.38, 6.36], "O39": [3.32, 11.13, 2.91], "O40": [9.93, 2.49, 11.21], "O41": [8.01, 4.54, 4.17], "O42": [1.34, 8.44, 1.75], "O43": [7.36, 2.76, 0.34], "O44": [10.38, 8.77, 10.64], "O45": [3.64, 4.59, 4.29], "O46": [10.52, 8.72, 7.36], "O47": [6.99, 11.58, 0.38], "O48": [9.33, 1.84, 5.33], "O49": [1.23, 9.65, 5.9], "O50": [4.47, 11.13, 6.07], "O51": [4.02, 9.57, 11.51], "O52": [10.23, 5.37, 1.35], "O53": [5.89, 11.7, 3.49], "O54": [3.1, 2.28, 2.96], "O55": [11.45, 0.51, 6.31], "O56": [3.75, 8.88, 4.64], "O57": [10.14, 8.36, 1.98], "O58": [1.7, 9.36, 8.74], "O59": [6.21, 3.4, 9.33], "O60": [-1.37, 5.92, 9.82], "O61": [0.49, 11.15, 2.89], "O62": [3.98, 0.79, 0.1], "O63": [8.89, 11.62, 3.09], "Y64": [11.05, 4.48, 8.16], "Y65": [1.29, 2.04, 7.31], "Y66": [5.9, 6.76, 6.98], "Y67": [10.87, 0.44, 4.15], "Y68": [3.0, 7.7, 0.5], "Y69": [3.5, 4.34, 1.99], "Y70": [5.75, 9.66, 4.62], "Y71": [9.14, 1.1, 7.5], "Y72": [5.92, 11.11, 7.82], "Y73": [2.93, 10.94, 10.0], "Y74": [8.73, 1.19, 1.16], "Y75": [2.66, 2.59, 10.25], "Y76": [5.09, 10.95, 1.5], "Y77": [8.31, 9.07, 6.86], "Y78": [11.31, 3.44, 1.38], "Y79": [1.81, 3.44, 4.46], "Y80": [5.71, 8.55, 10.22], "Y81": [5.97, 1.46, 10.52], "Y82": [1.9, 9.57, 3.72], "Y83": [8.55, 10.51, 10.28], "Y84": [10.03, 3.69, 4.56], "Y85": [9.22, 7.06, 0.11], "Y86": [4.16, 0.9, 4.5], "Y87": [3.44, 6.72, 4.57], "Y88": [11.41, 0.99, 10.36], "Y89": [11.44, 9.84, 0.88], "Y90": [5.53, 5.09, 10.64], "Y91": [0.03, 6.72, 2.7], "Y92": [8.31, 6.74, 4.47], "Y93": [8.25, 9.46, 2.32], "Y94": [2.88, 5.96, 8.52], "Y95": [5.84, 4.29, 4.56], "Y96": [0.21, 10.6, 7.73], "Y97": [8.44, 3.7, 10.05], "Y98": [0.1, 7.53, 6.05], "Y99": [5.78, 7.0, 2.2], "Y100": [7.98, 4.49, 1.81], "Y101": [2.11, 0.73, 1.7], "Y102": [7.55, 0.89, 4.58], "Y103": [3.33, 9.3, 6.91], "Y104": [0.04, 7.68, 9.42], "Sc105": [4.86, 2.85, 7.46]}}, "gap_in_hse06_ev": 5.01, "gap_in_r2scan_ev": 3.98, "levels": [{"charges": "+1/0", "above_valence_edge_in_hse06_ev": 0.54, "below_conduction_edge_in_hse06_ev": 4.47, "above_valence_edge_in_r2scan_ev": 0.14, "notes_on_hse06": ["Here the spin changes on the atoms beside the Sc, and hardly on the Sc itself."]}, {"charges": "0/−1", "above_valence_edge_in_hse06_ev": 4.46, "below_conduction_edge_in_hse06_ev": 0.55, "above_valence_edge_in_r2scan_ev": 3.62, "notes_on_hse06": ["Here a carrier lies mainly on the film's atoms beyond the defect's first neighbours at charge −1, in a trap that the film has anyway or that the defect made."]}], "vertical_levels": [{"from_charge": "+1", "to_charge": "0", "above_valence_edge_in_hse06_ev": 2.43, "below_conduction_edge_in_hse06_ev": 2.58}], "states_in_hse06": [{"charge": "+1", "unpaired_electrons": 1, "carriers": "on or beside the defect", "lowest_of_the_charges_tried_at_fermi_levels": "below 0.54 eV", "formation_energy_in_r2scan_ev": -0.05, "correction_included_in_hse06_ev": 0.0, "bonds_of_the_added_Sc": "O at 1.99, O at 2.01, O at 2.02, O at 2.04, O at 2.26 Å", "atoms_with_most_spin": [{"atom": "O9", "spin": 0.59, "from_the_added_atom_angstrom": 2.0, "bonds": "Sc at 2.04, Y at 2.24, Y at 2.40, Y at 2.69 Å"}, {"atom": "O27", "spin": 0.34, "from_the_added_atom_angstrom": 2.0, "bonds": "Sc at 1.99, Y at 2.19, Y at 2.20 Å"}], "other_minima": [{"uncorrected_energy_over_this_in_hse06_ev": -0.21, "unpaired_electrons": 1, "carriers": "some trapped elsewhere in the film"}], "unpaired_electrons_tried_in_either_method": [1], "starts": {"HSE06": 3, "r²SCAN": 10}, "largest_force_ev_per_angstrom": 0.014, "relaxed_positions_of_atoms_that_moved_over_0.15_angstrom": {"O4": [5.9, 2.18, 5.56], "O7": [10.19, 11.33, 8.93], "O9": [4.33, 4.19, 8.6], "O10": [5.18, 6.8, 9.01], "O11": [9.5, 2.95, 2.56], "O14": [10.28, 2.63, 8.55], "O20": [0.2, 3.66, 5.96], "O21": [4.16, 3.82, 11.27], "O23": [4.8, 1.42, 8.73], "O26": [1.42, 2.37, 0.18], "O32": [2.46, 1.75, 5.59], "O33": [4.41, 9.98, 8.86], "O34": [1.67, 3.71, 8.62], "O35": [1.58, 0.72, 9.0], "O36": [5.82, 4.6, 2.34], "O37": [12.01, 2.0, 3.0], "O40": [10.08, 2.42, 11.34], "O43": [7.54, 2.78, 0.37], "O44": [10.41, 8.6, 10.71], "O48": [9.28, 1.95, 5.44], "O54": [3.28, 2.31, 2.85], "O55": [11.27, 0.38, 6.34], "O58": [1.6, 9.36, 8.88], "O59": [6.92, 3.39, 9.15], "O60": [-1.28, 5.64, 9.63], "O61": [0.42, 11.02, 2.96], "O62": [4.13, 0.68, -0.1], "Y64": [11.36, 4.46, 7.98], "Y65": [1.16, 1.94, 7.19], "Y69": [3.71, 4.26, 1.89], "Y71": [9.26, 0.98, 7.56], "Y73": [2.81, 10.83, 10.14], "Y75": [2.94, 2.47, 10.11], "Y78": [11.45, 3.47, 1.31], "Y79": [1.81, 3.39, 4.29], "Y81": [6.16, 1.53, 10.57], "Y85": [9.13, 7.13, 0.25], "Y90": [5.69, 5.11, 10.34], "Y97": [8.88, 3.82, 10.12], "Y101": [1.96, 0.82, 1.82], "Sc105": [5.64, 2.92, 7.67]}}, {"charge": "0", "unpaired_electrons": 0, "lowest_of_the_charges_tried_at_fermi_levels": "above 0.54 eV and below 4.46 eV", "formation_energy_in_r2scan_ev": 0.09, "bonds_of_the_added_Sc": "O at 1.96, O at 1.99, O at 2.00, O at 2.08, O at 2.57 Å", "unpaired_electrons_tried_in_either_method": [0], "starts": {"HSE06": 2, "r²SCAN": 10}, "largest_force_ev_per_angstrom": 0.011, "relaxed_positions_of_atoms_that_moved_over_0.15_angstrom": {"O9": [4.13, 4.11, 8.81], "O10": [5.17, 6.76, 9.0], "O11": [9.52, 2.95, 2.52], "O14": [10.04, 2.78, 8.44], "O20": [0.19, 3.67, 5.94], "O21": [4.2, 3.71, 11.43], "O23": [4.81, 1.38, 8.72], "O26": [1.41, 2.38, 0.2], "O27": [5.9, 4.66, 6.66], "O32": [2.48, 1.79, 5.64], "O34": [1.51, 3.69, 8.64], "O35": [1.56, 0.72, 8.98], "O37": [12.01, 2.0, 3.0], "O40": [10.09, 2.44, 11.29], "O43": [7.55, 2.78, 0.37], "O44": [10.42, 8.63, 10.7], "O54": [3.26, 2.3, 2.88], "O55": [11.26, 0.4, 6.33], "O58": [1.59, 9.37, 8.89], "O59": [6.79, 3.42, 9.24], "O60": [-1.31, 5.7, 9.65], "O61": [0.41, 11.02, 2.97], "O62": [4.15, 0.66, -0.1], "Y64": [11.27, 4.51, 7.95], "Y65": [1.14, 1.96, 7.19], "Y69": [3.71, 4.25, 1.94], "Y73": [2.83, 10.87, 10.13], "Y75": [2.97, 2.56, 10.07], "Y78": [11.45, 3.48, 1.29], "Y79": [1.81, 3.39, 4.31], "Y81": [6.13, 1.53, 10.58], "Y85": [9.14, 7.13, 0.22], "Y90": [5.6, 5.08, 10.41], "Y97": [8.81, 3.83, 10.1], "Y101": [1.96, 0.83, 1.82], "Sc105": [5.48, 3.1, 7.77]}}, {"charge": "−1", "unpaired_electrons": 1, "carriers": "some trapped elsewhere in the film", "lowest_of_the_charges_tried_at_fermi_levels": "above 4.46 eV", "formation_energy_in_r2scan_ev": 3.71, "correction_included_in_hse06_ev": 0.15, "bonds_of_the_added_Sc": "O at 1.95, O at 1.98, O at 1.99, O at 2.07, O at 2.66 Å", "atoms_with_most_spin": [{"atom": "Y64", "spin": 0.26, "from_the_added_atom_angstrom": 5.8, "bonds": "O at 2.16, O at 2.20, O at 2.21, O at 2.22, O at 2.40 Å"}, {"atom": "Y84", "spin": 0.19, "from_the_added_atom_angstrom": 5.4, "bonds": "O at 2.15, O at 2.15, O at 2.25, O at 2.29, O at 2.48 Å"}], "unpaired_electrons_tried_in_either_method": [1], "starts": {"HSE06": 2, "r²SCAN": 9}, "largest_force_ev_per_angstrom": 0.021, "relaxed_positions_of_atoms_that_moved_over_0.15_angstrom": {"O7": [10.17, 11.29, 8.9], "O9": [4.22, 4.13, 8.86], "O10": [5.25, 6.78, 9.01], "O11": [9.54, 2.95, 2.59], "O14": [10.7, 2.36, 8.52], "O20": [0.23, 3.63, 5.88], "O21": [4.23, 3.68, 11.44], "O23": [4.85, 1.41, 8.71], "O26": [1.42, 2.39, 0.14], "O27": [5.82, 4.67, 6.64], "O31": [1.95, 6.66, 10.27], "O32": [2.43, 1.71, 5.57], "O33": [4.41, 9.98, 8.84], "O34": [1.66, 3.72, 8.52], "O35": [1.64, 0.69, 8.96], "O37": [12.07, 1.96, 2.91], "O40": [10.06, 2.47, 11.29], "O43": [7.55, 2.8, 0.42], "O44": [10.46, 8.56, 10.72], "O54": [3.31, 2.29, 2.84], "O55": [11.28, 0.32, 6.29], "O58": [1.6, 9.32, 8.9], "O59": [6.83, 3.46, 9.29], "O60": [-1.28, 5.6, 9.66], "O61": [0.41, 11.0, 2.95], "O62": [4.16, 0.65, -0.11], "Y64": [11.26, 4.43, 7.93], "Y65": [1.11, 1.93, 7.21], "Y69": [3.71, 4.26, 1.92], "Y71": [9.3, 1.01, 7.52], "Y73": [2.82, 10.86, 10.13], "Y74": [8.86, 1.25, 1.22], "Y75": [3.0, 2.57, 10.03], "Y78": [11.45, 3.48, 1.3], "Y79": [1.81, 3.35, 4.28], "Y81": [6.14, 1.57, 10.62], "Y84": [9.88, 3.81, 4.68], "Y85": [9.14, 7.16, 0.25], "Y90": [5.61, 5.09, 10.44], "Y94": [2.84, 5.77, 8.45], "Y97": [8.81, 3.9, 10.15], "Y101": [1.99, 0.83, 1.76], "Sc105": [5.56, 3.13, 7.8]}}]}